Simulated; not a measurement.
{"formula": "Li3TaO4", "space_group": "C2/m", "property": "refractive index and optical absorption", "method": {"name": "r²SCAN by independent particles, moved to HSE06's gap, without excitons, local fields, phonons or spin–orbit coupling", "program": "dft", "known_error": "In our tests on 54 crystals with direct gaps over 1.2 eV, it missed the refractive index measured below the gap by 3% on average, while Abbe numbers were about a quarter too high, and absorption near the edge was often only half the measured."}, "notes": ["The onsets share the error of HSE06's gap. In our tests on 35 oxides of early transition metals to which it gave over 4 eV, HSE06's gap was always wider than the measured one, mostly an edge of absorption, by 1.0 eV on average.", "Coordinates of k are in the reciprocal axes of the conventional cell.", "The remaining notes are on the crystal's structure and ground state.", "In a wide-gap oxide of Ti, V, Nb, Ta, Mo or W, the gap in r²SCAN is typically 0 to 15% below the measured edge of absorption, by our tests."], "caution": "The crystal's structure or ground state is in some doubt; see the notes after the results.", "values": {"refractive_index_at_long_wavelengths": 1.94, "electronic_permittivity": 3.76, "refractive_index_at_589_nm": 1.98, "refractive_index_at_589_nm_by_polarisation": {"at 23° from a": 1.85, "along b": 2.0, "at 36° from c": 2.07}, "birefringence_at_long_wavelengths": 0.199, "birefringence_at_589_nm": 0.216, "abbe_number": 36, "onset_of_direct_absorption_at_1_per_μm_eV": 4.51, "onset_above_band_gap_eV": 0.3, "onset_of_direct_absorption_at_10_per_μm_eV": 6.02, "direct_absorption_at_589_nm_per_μm": 0, "efficiency_of_an_ideal_solar_cell_0.5_μm_thick_by_direct_absorption_percent": 0.0}, "structure": {"cell": {"a": 9.82, "b": 3.041, "c": 5.113, "beta": 102.5}, "sites": [["Li", "2a", 0, 0, 0], ["Li", "4i", 0.2486, 0, 0.7925], ["Ta", "2d", 0, 0.5, 0.5], ["O", "4i", 0.1119, 0, 0.3907], ["O", "4i", 0.38, 0, 0.1451]], "relaxed_in": "r²SCAN", "starting_structure": "a calculated one from the Open Quantum Materials Database"}, "ground_state": {"method": "r²SCAN", "program": "dft", "energy_above_hull_meV_per_atom": 60, "magnetic_order": "none"}, "notes_on_the_results": {"notes": ["Every transition is moved up by 1.04 eV, which makes the least direct gap 4.28 eV, as in HSE06. The band gap in HSE06 is 4.20 eV, and without phonons nothing is absorbed between the two.", "The transition across r²SCAN's least direct gap, at the zone-boundary point k = (1, 0, −0.5), is weak: its Kane energy 2|p|²/m is 0.10 eV, as a mean over polarisations. The first transition at that point whose mean Kane energy is 1 eV or more lies 1.73 eV higher.", "Some polarisation reaches 1 per μm at 4.32 eV, and each has done so by 4.87 eV. But they don't all reach it at once until 6.04 eV.", "Up to 11 eV, the mean ε₂, smoothed by 0.1 eV, has a peak of 6.7 at 6.8 eV.", "The remaining notes are on the crystal's structure and ground state.", "The crystal lies 60 meV per atom above another structure of this formula, a measured one (COD 2202041) in space group C2/c."]}, "run_times": {"this_property": ["HSE06 single point with band energies (8 atoms, 72 k-points, bands at 5 k-points): 7 s on 16 vCPUs (AMD EPYC).", "r²SCAN single point with independent-particle optics (8 atoms, 225 k-points, 48 bands, k·p interpolation between the k-points): 37 s on 4 vCPUs (AMD EPYC).", "r²SCAN single point with independent-particle optics (8 atoms, 225 k-points, 1 k-point for the optics, 17 empty bands): 8 s on 4 vCPUs (AMD EPYC).", "Together these used 4.9 vCPU-minutes."]}}